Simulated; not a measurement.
{"formula": "CsBr", "space_group": "Pm-3m", "property": "the elastic constants, and the bulk, shear and Young's moduli", "method": {"name": "small strains, starting from the crystal as relaxed in revTPSS", "program": "VASP 6.6.1", "run_in": "revTPSS", "as_run": ["VASP strained the relaxed crystal, in revTPSS."], "in_general": "The cell is strained slightly along each independent direction, its atoms are relaxed, and the elastic constants are read from the stresses, in the ground state's own method and magnetic order. The moduli are Hill's means for a dense polycrystal at 0 K. They say how a perfect crystal gives at first, and nothing of when it yields or breaks. Our DFT code, VASP or ABINIT gives the forces and stresses, and our own scripts fit the constants to them. Outside our DFT code they also relax the atoms, and they correct VASP's stress for its cutoff."}, "notes": ["VASP strained the relaxed crystal, in revTPSS."], "structure": {"cell": {"a": 4.329}, "sites": [["Cs", "1a", 0, 0, 0], ["Br", "1b", 0.5, 0.5, 0.5]], "relaxed_in": "revTPSS", "starting_structure": "a measured one from the Crystallography Open Database"}, "values": {"bulk_modulus_in_GPa": 13, "shear_modulus_in_GPa": 8, "Young's_modulus_in_GPa": 21}, "notes_on_the_results": {"notes": ["Elastic constants in GPa (atoms relaxed under strains of about 1%): C₁₁ = 27.9, C₁₂ = 5.4, C₄₄ = 7.0.", "A polycrystal, by Hill's mean: bulk modulus 12.9 GPa, shear modulus 8.5 GPa, Young's modulus 20.8 GPa, Poisson's ratio 0.23."]}, "run_times": {"this_calculation": ["The learned potential PET-OMat, finite-difference Hessian to precondition DFT's relaxation, 2 runs (2 atoms): 1 s each on 4 vCPUs (AMD EPYC).", "VASP, revTPSS relaxation in a fixed cell for the elastic constants, 2 runs (2 atoms, 256 k-points, 1 step): 37 s each on 4 vCPUs (AMD EPYC).", "Together these used 5.1 vCPU-minutes."]}}